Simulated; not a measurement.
{"title": "The residual resistivity of Rh (fcc) with Pd on sites of Rh, 5.8 for each 100 of all its sites", "composition, at.%": {"Rh": 94.2, "Pd": 5.8}, "the perfect crystal": "Rh (fcc), Fm-3m (225)", "series": ["The residual resistivity of Rh (fcc) with Pd on sites of Rh", "The residual resistivity of Rh (fcc) with defects, about 6 for each 100 of all the crystal's sites", "The residual resistivity of metals with Pd on sites of the host, about 6 for each 100 of all the crystal's sites"], "method": "The Kubo–Greenwood formula, summed by our own script on the levels and velocities of plane-wave PAW DFT in VASP 6.6.1, in r²SCAN, PBEsol and LDA, all on structures that PBEsol relaxed at 400 eV on 2×2×2 k-points. Each method has one self-consistent run on each cell, on 8 other inequivalent k-points, at 400 eV, with a Gaussian smearing of 0.1 eV and the PBE PAW datasets Rh and Pd. These cells have no spin, since PBEsol, begun with parallel moments, had kept none over 0.15 μB by the end of its relaxation, though its iterations can lose weak ones. A periodic cell conducts perfectly by itself, so each one's conductivity, as a mean over directions, was summed with an added scattering rate η of 0.1 to 0.5 eV (a Lorentzian's half width), and fitted to 1/(ρ + aη) + cη. The result is the cells' mean ρ, and the extrapolation is our own. The atoms are at rest, so it leaves out phonons, as well as grain boundaries, surfaces, spin–orbit coupling and localisation beyond the cell.", "structures found by": "Three supercells of different shapes each had 208 Rh sites. In each, 12 random Rh atoms were replaced by Pd. Each cell was shaken and relaxed on the learned potential PET-MAD, and PBEsol then relaxed its atoms and its cell. The disorder is frozen in, and wasn't annealed. We didn't calculate whether the crystal would hold so much, or would hold it in this form, so a real film may instead have other defects, clusters or a second phase.", "our tests": "We compared about 680 of our results with about 3 defects for each 100 sites, in PBEsol, with the dilute limit by another method and program, which they needn't match exactly. In hosts with ample carriers, about 530 defects with no spin gave a median of 0.99 times that limit, with four fifths between 0.78 and 1.22 times, and all between 0.3 and 2.5. Another 70 weak scatterers, whose limit is under 5 µΩ·cm, gave 0.8 to 2.3 times, and 34 that were run with spin 0.2 to 1.9. In semimetals and other hosts with few carriers, 46 gave 0.1 to 3.3 times. That leaves out the cases that we call unresolved and ten whose guests lay in another place, and no larger amount was compared. The functionals share these errors, so their spread is no bound on them.", "lab check": "This method narrowly passed its lab check on crystals. r²SCAN (or PBEsol, for three with moments) was off by a factor of 1.32 on average, where our limit for passing is 1.35, against the measured residual resistivities of 21 crystals with 2 to 26% of vacancies or solutes. It gave 0.6 to 1.3 times the measured value, but 3.5 times for one nitride whose perfect crystal is unstable. It put in the right order all ten pairs that differ only in amount, and whose measured values differ by over 20%. None had interstitials or exchanged atoms, and none was of NiAl, TiN, Ru, Mo, Rh or Ir.", "results": {"r²SCAN": {"the residual resistivity, in µΩ·cm": 4.0, "the same from each cell alone, µΩ·cm": [3.8, 3.9, 4.3], "the same from η of 0.2 to 0.6 eV, µΩ·cm": 4.6, "the same for the perfect crystal, which should give zero, µΩ·cm": 0.3, "states at the Fermi level, per eV and atom": 1.2, "the perfect crystal's states there": 1.1}, "PBEsol": {"the residual resistivity, in µΩ·cm": 3.9, "the same from each cell alone, µΩ·cm": [3.6, 3.8, 4.1], "the same from η of 0.2 to 0.6 eV, µΩ·cm": 4.5, "the same for the perfect crystal, which should give zero, µΩ·cm": 0.3, "states at the Fermi level, per eV and atom": 1.3, "the perfect crystal's states there": 1.2}, "LDA": {"the residual resistivity, in µΩ·cm": 3.8, "the same from each cell alone, µΩ·cm": [3.6, 3.8, 4.1], "the same from η of 0.2 to 0.6 eV, µΩ·cm": 4.5, "the same for the perfect crystal, which should give zero, µΩ·cm": 0.3, "states at the Fermi level, per eV and atom": 1.3, "the perfect crystal's states there": 1.2}}, "the methods' range, as % of their mean": 5, "the resistivity over the number of defects for each 100 of all the sites, µΩ·cm": {"r²SCAN": 0.69, "PBEsol": 0.68, "LDA": 0.66}, "each element's rough share of the states at the Fermi level within the atoms' spheres, in r²SCAN, %": {"Rh": 95, "Pd": 5}, "the relaxed cells, in PBEsol": {"density, g/cm³": 12.7, "the perfect crystal's density, g/cm³": 12.7, "swelling over the perfect crystal with as many sites, % by volume (unsure by 0.5 points or more)": 0.4, "the largest principal strain of any cell against the perfect crystal, at equal volumes, % (unsure by up to 2 points)": 0.1, "rms move of the atoms from their sites, Å": 0.02, "shortest and typical distance from an atom of the first element to the nearest of the second, Å": {"Pd–Pd": [2.68, 3.41], "Pd–Rh": [2.66, 2.68], "Rh–Rh": [2.63, 2.65]}}, "the first cell": {"vectors, Å": [[3.785, -9.445, 9.445], [3.781, -7.566, -11.343], [13.232, 5.666, 0.005]], "atoms, Å": [["Rh", 17.01, -3.79, -9.45], ["Rh", 17.01, -5.68, -7.56], ["Rh", 17.02, -7.57, -5.68], ["Rh", 15.13, -11.34, -3.78], ["Rh", 17.02, -9.44, -3.8], ["Rh", 18.91, -7.56, -3.78], ["Rh", 15.12, -13.25, -1.9], ["Rh", 18.92, -9.44, -1.9], ["Rh", 11.35, -5.68, -9.46], ["Rh", 13.24, -3.8, -9.43], ["Rh", 15.14, -1.89, -9.44], ["Rh", 9.44, -9.45, -7.58], ["Rh", 11.35, -7.57, -7.58], ["Rh", 13.23, -5.67, -7.56], ["Rh", 15.13, -3.78, -7.56], ["Rh", 9.45, -11.34, -5.66], ["Rh", 11.34, -9.44, -5.66], ["Rh", 13.23, -7.57, -5.68], ["Rh", 15.12, -5.67, -5.67], ["Rh", 17.0, -3.79, -5.69], ["Rh", 9.45, -13.24, -3.79], ["Rh", 11.33, -11.35, -3.77], ["Rh", 13.24, -9.44, -3.77], ["Rh", 15.13, -7.56, -3.78], ["Rh", 17.0, -5.69, -3.78], ["Rh", 9.45, -15.13, -1.9], ["Rh", 11.34, -13.25, -1.9], ["Rh", 13.26, -11.35, -1.91], ["Rh", 15.12, -9.45, -1.91], ["Rh", 17.03, -7.57, -1.91], ["Rh", 15.12, -11.33, 0.0], ["Rh", 17.03, -9.45, 0.01], ["Rh", 18.9, -7.56, 0.0], ["Rh", 5.67, -7.57, -9.46], ["Rh", 7.55, -5.69, -9.47], ["Rh", 9.48, -3.82, -9.48], ["Rh", 5.67, -9.46, -7.56], ["Rh", 7.55, -7.56, -7.58], ["Rh", 9.47, -5.67, -7.58], ["Rh", 11.35, -3.8, -7.56], ["Rh", 13.23, -1.9, -7.56], ["Rh", 15.13, -0.01, -7.55], ["Rh", 5.67, -11.36, -5.69], ["Rh", 7.56, -9.47, -5.69], ["Rh", 11.36, -5.67, -5.67], ["Rh", 13.23, -3.79, -5.67], ["Rh", 15.12, -1.92, -5.68], ["Rh", 7.58, -11.36, -3.79], ["Rh", 9.44, -9.46, -3.77], ["Rh", 11.36, -7.57, -3.77], ["Rh", 13.24, -5.67, -3.78], ["Rh", 15.13, -3.78, -3.78], ["Rh", 7.56, -13.24, -1.9], ["Rh", 9.43, -11.35, -1.92], ["Rh", 11.34, -9.44, -1.91], ["Rh", 13.22, -7.56, -1.91], ["Rh", 15.13, -5.66, -1.91], ["Rh", 17.01, -3.79, -1.88], ["Rh", 7.57, -15.12, -0.01], ["Rh", 9.43, -13.25, -0.02], ["Rh", 13.24, -9.44, -0.01], ["Rh", 17.03, -5.66, 0.0], ["Rh", 15.14, -9.45, 1.9], ["Rh", 17.03, -7.56, 1.9], ["Rh", 3.78, -7.56, -7.57], ["Rh", 5.65, -5.7, -7.56], ["Rh", 5.67, -7.56, -5.69], ["Rh", 7.54, -5.68, -5.65], ["Rh", 9.47, -3.81, -5.64], ["Rh", 11.36, -1.89, -5.65], ["Rh", 13.23, -0.01, -5.68], ["Rh", 7.56, -7.55, -3.77], ["Rh", 9.46, -5.66, -3.76], ["Rh", 11.34, -3.78, -3.78], ["Rh", 13.22, -1.91, -3.78], ["Rh", 5.68, -11.36, -1.88], ["Rh", 7.58, -9.45, -1.88], ["Rh", 9.45, -7.55, -1.9], ["Rh", 11.35, -5.67, -1.89], ["Rh", 13.23, -3.79, -1.89], ["Rh", 15.12, -1.92, -1.89], ["Rh", 7.57, -11.34, 0.0], ["Rh", 9.44, -9.43, 0.0], ["Rh", 11.35, -7.57, 0.0], ["Rh", 13.22, -5.66, 0.0], ["Rh", 15.12, -3.78, 0.0], ["Rh", 7.57, -13.23, 1.88], ["Rh", 9.43, -11.32, 1.9], ["Rh", 11.32, -9.43, 1.9], ["Rh", 13.22, -7.57, 1.9], ["Rh", 15.13, -5.65, 1.9], ["Rh", 17.02, -3.78, 1.89], ["Rh", 13.24, -9.43, 3.8], ["Rh", 15.13, -7.55, 3.77], ["Rh", 17.02, -5.67, 3.78], ["Rh", 3.79, -5.68, -5.68], ["Rh", 5.66, -3.79, -5.66], ["Rh", 7.55, -1.88, -5.64], ["Rh", 3.78, -7.57, -3.78], ["Rh", 5.66, -5.68, -3.77], ["Rh", 7.56, -3.8, -3.8], ["Rh", 9.47, -1.89, -3.8], ["Rh", 11.35, 0.0, -3.77], ["Rh", 13.22, 1.9, -3.78], ["Rh", 5.68, -7.55, -1.88], ["Rh", 7.56, -5.66, -1.88], ["Rh", 9.47, -3.8, -1.89], ["Rh", 11.34, -1.89, -1.89], ["Rh", 13.21, 0.0, -1.89], ["Rh", 5.67, -9.46, -0.01], ["Rh", 7.56, -7.56, 0.0], ["Rh", 9.46, -5.67, 0.0], ["Rh", 11.35, -3.78, 0.0], ["Rh", 13.22, -1.91, 0.0], ["Rh", 5.68, -11.34, 1.89], ["Rh", 7.56, -9.45, 1.89], ["Rh", 9.45, -7.56, 1.89], ["Rh", 11.35, -5.67, 1.89], ["Rh", 13.24, -3.78, 1.89], ["Rh", 15.12, -1.9, 1.91], ["Rh", 7.57, -11.33, 3.77], ["Rh", 9.45, -9.44, 3.78], ["Rh", 11.35, -7.56, 3.77], ["Rh", 13.24, -5.67, 3.78], ["Rh", 15.13, -3.78, 3.78], ["Rh", 13.24, -7.55, 5.67], ["Rh", 15.13, -5.67, 5.66], ["Rh", 17.02, -3.78, 5.67], ["Rh", 5.67, -13.21, 3.76], ["Rh", 3.79, -3.77, -3.79], ["Rh", 5.65, -1.89, -3.79], ["Rh", 7.56, 0.01, -3.79], ["Rh", 3.81, -5.67, -1.89], ["Rh", 5.66, -3.79, -1.89], ["Rh", 9.47, 0.01, -1.89], ["Rh", 11.34, 1.89, -1.89], ["Rh", 13.23, 3.78, -1.89], ["Rh", 3.8, -7.58, 0.0], ["Rh", 5.66, -5.67, 0.0], ["Rh", 7.57, -3.79, 0.02], ["Rh", 9.47, -1.9, 0.01], ["Rh", 11.35, 0.0, 0.0], ["Rh", 13.22, 1.9, 0.01], ["Rh", 5.68, -7.57, 1.89], ["Rh", 7.56, -5.69, 1.87], ["Rh", 9.47, -3.78, 1.88], ["Rh", 11.35, -1.89, 1.89], ["Rh", 13.22, 0.0, 1.91], ["Rh", 5.67, -9.45, 3.78], ["Rh", 7.56, -7.55, 3.77], ["Rh", 9.47, -5.7, 3.76], ["Rh", 11.35, -3.78, 3.77], ["Rh", 13.23, -1.89, 3.78], ["Rh", 15.12, 0.0, 3.78], ["Rh", 5.68, -11.34, 5.66], ["Rh", 7.56, -9.44, 5.67], ["Rh", 9.46, -7.55, 5.67], ["Rh", 11.36, -5.68, 5.67], ["Rh", 13.23, -3.78, 5.68], ["Rh", 15.13, -1.89, 5.67], ["Rh", 11.35, -7.57, 7.56], ["Rh", 13.24, -5.69, 7.54], ["Rh", 15.14, -3.78, 7.54], ["Rh", 1.9, -3.75, -1.89], ["Rh", 3.79, -1.88, -1.89], ["Rh", 5.66, 0.01, -1.89], ["Rh", 3.79, -3.76, 0.0], ["Rh", 5.66, -1.89, 0.01], ["Rh", 7.56, 0.01, 0.01], ["Rh", 9.46, 1.89, 0.0], ["Rh", 11.36, 3.76, 0.0], ["Rh", 3.79, -5.67, 1.9], ["Rh", 5.66, -3.78, 1.87], ["Rh", 7.56, -1.88, 1.87], ["Rh", 9.46, 0.0, 1.89], ["Rh", 11.34, 1.89, 1.9], ["Rh", 3.79, -7.56, 3.78], ["Rh", 5.66, -5.69, 3.77], ["Rh", 9.47, -1.86, 3.76], ["Rh", 11.34, 0.0, 3.78], ["Rh", 5.67, -7.56, 5.67], ["Rh", 7.54, -5.7, 5.68], ["Rh", 11.36, -1.87, 5.67], ["Rh", 5.67, -9.45, 7.56], ["Rh", 7.56, -7.56, 7.56], ["Rh", 9.46, -5.68, 7.57], ["Rh", 1.89, -1.9, 0.0], ["Rh", 3.78, 0.01, 0.0], ["Rh", 5.67, 1.89, 0.0], ["Rh", 1.89, -3.77, 1.9], ["Rh", 3.78, -1.89, 1.89], ["Rh", 5.67, 0.0, 1.89], ["Rh", 3.79, -3.78, 3.78], ["Rh", 3.78, -5.67, 5.67], ["Rh", 3.78, -7.56, 7.55], ["Rh", 20.79, -11.35, -1.89], ["Pd", 17.03, -11.35, -1.9], ["Pd", 9.45, -7.56, -5.67], ["Pd", 11.33, -11.34, -0.02], ["Pd", 15.13, -7.55, 0.0], ["Pd", 13.25, -11.34, 1.9], ["Pd", 7.55, -3.8, -7.55], ["Pd", 5.67, -9.46, -3.78], ["Pd", 15.12, 0.0, -3.77], ["Pd", 15.12, 0.0, 0.0], ["Pd", 7.56, -1.89, -1.89], ["Pd", 7.56, -3.78, 3.77], ["Pd", 9.46, -3.78, 5.67]]}, "run_times": ["relaxations with the learned potential PET-MAD, and not DFT, 4 runs (208 atoms): 29 to 39 s each on 4 vCPUs (AMD EPYC).", "PBEsol test for moments, in VASP, 3 runs (208 atoms): 2,487 to 3,207 s each on 32 vCPUs (AMD EPYC, Intel Xeon).", "PBEsol relaxation, in VASP, 4 runs (208 atoms): 1,433 to 2,806 s each on 32 vCPUs (AMD EPYC, Intel Xeon).", "r²SCAN single point with optical matrix elements, in VASP, 6 runs (208 atoms): 2,583 to 5,041 s each on 32 vCPUs (AMD EPYC, Intel Xeon).", "PBEsol single point with optical matrix elements, in VASP, 6 runs (208 atoms): 1,540 to 4,442 s each on 32 vCPUs (AMD EPYC, Intel Xeon).", "LDA single point with optical matrix elements, in VASP, 6 runs (208 atoms): 1,987 to 4,046 s each on 32 vCPUs (AMD EPYC, Intel Xeon)."]}